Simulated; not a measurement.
{"material": "Pm-3m PrMg(100) on R-3 Pd₂₀Te₇(01-12)", "family": "joints between two conductors", "design": {"substrate": "Pd20Te7", "film": "PrMg", "fit": 1}, "method": "One abrupt interface between two stoichiometric slabs in vacuum, at 0 K, with the film strained to the substrate. Indices are on the axes of each space group's standard setting. Each crystal was relaxed beforehand in r²SCAN+rVV10 in VASP. The learned potential PET-MAD ranked its faces and endings, and with D3 chose the arrangement, and but for magnetic metals and some other magnets set the film's thinning and inner displacements and each slab's far face, which DFT holds as they are. r²SCAN+rVV10 in our DFT code (PAW, 480 eV, dipole correction) relaxed up to 6 Å on each side of the interface, and the same atoms of each slab alone, for up to three pairs of endings. The values are those of the pair with the highest work of separation less the cost of its two cuts, which is the potential's less what the bare slabs gain in DFT.", "check_against_measurements": {"summary": "The works were compared with published values for 30 pairs. The 6 pairs of solid elements, whose values rest on estimated surface energies, were 0.27 J/m² off (root mean square), but the 24 of a metal on a carbide, nitride or boride, mostly measured as liquid drops and then raised by 28% (the median by which the solid metals' calculated surface energies exceed their liquids' measured surface tensions), were 1.3 J/m² too high on average, and their differences hardly beat predicting none (1.15 against 1.26 J/m²). The work functions of 41 faces, nearly all of elements, were 0.31 eV off, and 0.11 eV too low on average. Works between other compounds, and the distance, are unchecked. About a fifth of the library was added after this comparison: most of its magnets, ordered alloys and semimetals, every crystal of over 24 atoms, and those with Pr, Nd or a noble gas.", "properties": {"work of separation": {"bar": "missed, with an error in a change of 1.18 J/m², against a bar of 0.45 and 1.44 for predicting no change", "least_change_taken_as_resolved": "1.45 J/m²"}, "contact potential": {"bar": "missed, with an error in a change of 0.41 eV, against a bar of 0.30 and 0.82 for predicting no change", "least_change_taken_as_resolved": "0.45 eV"}}}, "warnings": ["The 4f electrons of Pr are held in the core, as for a trivalent atom, by pslibrary's PAW files with an added f projector that was set by agreement with VASP.", "Only those faces of Pd₂₀Te₇ that have small cells were tried, so it may have one of lower energy.", "Nothing tests whether the two crystals would react, or whether this interface could be grown. Other faces, endings or oxygen contents can give very different values."], "caution": "Some of these results are doubtful; see the notes after them.", "substrate": {"formula": "Pd20Te7", "space_group": "R-3", "lattice_lengths_A": [11.879, 11.879, 11.262], "face": "(01-12)", "cells_in_the_ending": 1, "outer_planes_before_relaxing": "PdTe, Pd₃Te at 0.6 Å, Pd₂ at 1.1 Å, Pd₃Te at 1.5 Å", "bare_work_function_eV": 4.79}, "film": {"formula": "PrMg", "space_group": "Pm-3m", "lattice_lengths_A": [3.909, 3.909, 3.909], "face": "(100)", "cells_in_the_ending": 1, "outer_planes_before_relaxing": "Pr, Mg at 2.0 Å", "note": "The lattice lengths are the unstrained crystal's, and the bare levels the strained film's.", "bare_work_function_eV": 2.58}, "fit": "6 cells of PrMg(100) on 1 of Pd₂₀Te₇(01-12), with [010] along [01-1-1], in 92.9 Å² and 117 atoms; the film is strained by +1.3% and +0.0% in the plane and −1.2% along its normal", "values": {"work_of_separation_J_per_m2": 3.11, "shortest_distance_across_A": 2.68, "contact_potential_eV": -2.21}, "standard_errors": {"work_of_separation_J_per_m2": 0.03, "contact_potential_eV": 0.04, "shortest_distance_across_A": 0.03}, "definitions": {"work_of_separation_J_per_m2": "The energy to part the interface into two relaxed slabs, with the film still strained.", "shortest_distance_across_A": "The shortest distance between an atom of the substrate and one of the film.", "contact_potential_eV": "The film's work function less the substrate's, on the bare faces that join.", "standard_errors": "Rough allowances for tied endings, a field in a slab, charge in r²SCAN's bands or a semimetal's gap on the k-mesh. They aren't statistical, and leave out the method's own error."}, "search": ["the learned potential PET-MAD, with D3's dispersion, relaxed 48 placings of 6 pairs of endings, and has a work of separation of 3.26 J/m² for this one", "Pd₂₀Te₇ ends, before relaxing and in one cell of its face, in PdTe, Pd₃Te at 0.6 Å, Pd₂ at 1.1 Å, Pd₃Te at 1.5 Å", "PrMg ends, before relaxing and in one cell of its face, in Pr, Mg at 2.0 Å", "the potential has no spin, and was given La in place of Pr"], "other_endings": ["in the same DFT with Pd₂₀Te₇ ending in Pd, PdTe at 0.6 Å, Pd₃Te at 1.1 Å, Pd₂ at 1.5 Å, which ranks 0.02 J/m² behind: contact potential −2.13 eV and work of separation 3.16 J/m² (its joined cell's furthest atom, of Pd, moved 1.64 Å; less sure, for a rearranged joined cell)", "in the same DFT with Pd₂₀Te₇ ending in PdTe, Pd₂Te at 0.3 Å, Pd₂ at 0.8 Å, Pd₃Te at 1.2 Å, which ranks 0.10 J/m² behind: contact potential −2.23 eV and work of separation 3.08 J/m² (its joined cell's furthest atom, of Pd, moved 3.25 Å; less sure, for a rearranged joined cell and a rearranged bare slab)", "another pair of endings ties with the first, in this ranking or in the potential's alone, so its values could have come first"], "bonding": "shortest distance across 2.68 Å (Mg–Pd, the film's atom first); contacts within 1.17 times their covalent radii and 0.7 Å of both atoms' shortest: Mg–Pd 4.3 per nm² at 2.68–3.12 Å, Pr–Pd 31.2 per nm² at 2.80–3.50 Å, Pr–Te 9.7 per nm² at 3.14–3.46 Å", "structure": {"cell_A": [[7.819, 0.0, 0.0], [0.0, 11.879, 0.0], [0.0, 0.0, 40.32]], "symbols": "Pd Te Pd Te Pd Pd Pd Pd Te Pd Pd Pd Pd Te Pd Pd Pd Pd Te Pd Pd Pd Pd Te Pd Te Pd Pd Te Pd Te Pd Pd Pd Pd Te Pd Pd Pd Pd Te Pd Pd Pd Pd Te Pd Pd Pd Pd Te Pd Te Pd Pd Te Pd Te Pd Pd Pd Pd Te Pd Pd Pd Pd Te Pd Pd Pd Pd Te Pd Pd Pd Pd Te Pd Te Pd Mg Pr Mg Pr Mg Pr Mg Pr Mg Pr Mg Pr Mg Pr Mg Pr Mg Pr Mg Pr Mg Pr Mg Pr Mg Pr Mg Pr Mg Pr Mg Pr Mg Pr Mg Pr", "substrate_atoms": 81, "positions_from_the_learned_potential_A": [[5.22, 5.28, 7.78], [1.32, 11.02, 7.34], [6.74, 9.82, 7.91], [2.84, 3.58, 7.63], [3.87, 10.3, 7.96], [0.18, 4.47, 7.96], [2.42, 6.14, 8.21], [0.04, 1.41, 8.29], [4.48, 7.79, 8.18], [5.25, 2.65, 8.6], [7.12, 7.15, 8.67], [2.87, 0.98, 8.6], [1.67, 8.76, 8.8], [5.57, 0.11, 9.06], [1.57, 3.15, 9.98], [0.26, 11.03, 9.97], [3.89, 4.67, 10.14], [5.54, 9.07, 10.31], [6.57, 4.44, 10.06], [3.05, 10.64, 10.54], [0.96, 5.91, 10.49], [3.36, 7.41, 10.73], [6.93, 1.96, 10.96], [0.23, 8.48, 10.94], [4.07, 1.9, 11.06], [1.62, 0.93, 11.32], [6.09, 6.55, 11.6], [5.95, 11.32, 11.85], [2.58, 4.99, 12.34], [0.1, 4.05, 12.57], [4.03, 9.34, 12.59], [5.09, 4.12, 12.62], [0.89, 10.49, 12.67], [3.35, 0.0, 13.07], [1.09, 7.18, 13.11], [5.48, 1.59, 13.38], [6.49, 8.68, 13.39], [0.37, 1.34, 13.56], [3.97, 6.86, 13.6], [2.93, 2.73, 13.79], [6.61, 5.94, 14.25], [2.48, 9.15, 14.71], [1.44, 5.02, 14.9], [5.03, 10.54, 14.94], [6.73, 3.2, 15.11], [7.75, 10.29, 15.11], [4.32, 4.7, 15.39], [2.06, 0.0, 15.43], [4.52, 1.39, 15.83], [0.31, 7.76, 15.87], [1.38, 2.54, 15.91], [5.31, 7.82, 15.93], [2.78, 6.93, 16.21], [7.2, 0.61, 16.32], [7.1, 5.32, 16.89], [3.86, 11.1, 17.23], [1.35, 10.88, 18.03], [5.05, 3.37, 17.61], [6.4, 10.05, 17.45], [1.94, 4.54, 17.6], [4.43, 5.94, 18.0], [2.89, 1.76, 18.0], [6.69, 7.53, 18.31], [7.57, 2.74, 18.0], [0.99, 8.46, 19.56], [5.59, 1.93, 19.84], [3.48, 8.63, 18.14], [7.22, 11.68, 19.58], [3.66, 4.05, 19.93], [3.5, 11.61, 19.83], [7.38, 4.11, 20.3], [7.56, 9.3, 21.93], [1.59, 5.8, 19.88], [5.55, 9.25, 20.02], [3.24, 5.97, 22.06], [5.52, 6.27, 20.43], [1.24, 1.85, 20.09], [3.1, 9.24, 21.03], [7.21, 1.83, 22.09], [3.49, 1.83, 21.5], [7.68, 6.22, 22.12], [3.48, 1.86, 32.98], [1.53, 3.85, 30.96], [3.48, 1.87, 28.96], [1.51, 3.78, 26.94], [3.56, 1.73, 24.83], [1.41, 3.84, 22.69], [3.48, 9.78, 32.98], [1.53, 11.77, 30.96], [3.48, 9.79, 28.96], [1.48, 11.8, 26.94], [3.61, 10.1, 25.04], [1.35, 11.59, 22.36], [3.48, 5.82, 32.98], [1.53, 7.81, 30.96], [3.48, 5.83, 28.96], [1.54, 7.83, 27.01], [3.57, 5.6, 24.9], [1.61, 7.87, 23.61], [7.39, 1.86, 32.98], [5.43, 3.85, 30.96], [7.39, 1.87, 28.96], [5.44, 3.79, 27.0], [7.26, 1.71, 24.76], [5.48, 4.06, 22.52], [7.39, 9.78, 32.98], [5.43, 11.77, 30.96], [7.39, 9.79, 28.96], [5.47, 11.81, 27.05], [7.25, 9.94, 24.87], [5.46, 11.45, 22.34], [7.39, 5.82, 32.98], [5.43, 7.81, 30.96], [7.39, 5.83, 28.96], [5.4, 7.82, 26.95], [7.29, 5.75, 24.95], [5.37, 7.79, 22.91]], "relaxed_positions_A": [[5.22, 5.28, 7.78], [1.32, 11.02, 7.34], [6.74, 9.82, 7.91], [2.84, 3.58, 7.63], [3.87, 10.3, 7.96], [0.18, 4.47, 7.96], [2.42, 6.14, 8.21], [0.04, 1.41, 8.29], [4.48, 7.79, 8.18], [5.25, 2.65, 8.6], [7.12, 7.15, 8.67], [2.87, 0.98, 8.6], [1.67, 8.76, 8.8], [5.57, 0.11, 9.06], [1.57, 3.15, 9.98], [0.26, 11.03, 9.97], [3.89, 4.67, 10.14], [5.54, 9.07, 10.31], [6.57, 4.44, 10.06], [3.05, 10.64, 10.54], [0.96, 5.91, 10.49], [3.36, 7.41, 10.73], [6.93, 1.96, 10.96], [0.23, 8.48, 10.94], [4.07, 1.9, 11.06], [1.62, 0.93, 11.32], [6.09, 6.55, 11.6], [5.95, 11.32, 11.85], [2.58, 4.99, 12.34], [0.1, 4.05, 12.57], [4.03, 9.34, 12.59], [5.09, 4.12, 12.62], [0.89, 10.49, 12.67], [3.35, 0.0, 13.07], [1.09, 7.18, 13.11], [5.48, 1.59, 13.38], [6.49, 8.68, 13.39], [0.37, 1.34, 13.56], [3.97, 6.86, 13.6], [2.93, 2.73, 13.79], [6.61, 5.94, 14.25], [2.48, 9.15, 14.71], [1.44, 5.02, 14.9], [5.03, 10.54, 14.94], [6.73, 3.2, 15.11], [7.75, 10.29, 15.11], [4.32, 4.7, 15.39], [2.06, 0.0, 15.43], [4.52, 1.39, 15.83], [0.31, 7.76, 15.87], [1.38, 2.54, 15.91], [5.31, 7.82, 15.93], [2.77, 6.91, 16.2], [7.18, 0.62, 16.33], [7.1, 5.33, 16.87], [3.87, 11.16, 17.25], [1.3, 10.91, 18.03], [5.05, 3.34, 17.59], [6.4, 10.03, 17.44], [1.93, 4.55, 17.61], [4.44, 5.92, 17.96], [2.84, 1.74, 18.02], [6.67, 7.52, 18.33], [7.55, 2.76, 17.99], [1.06, 8.39, 19.5], [5.6, 1.85, 19.84], [3.53, 8.68, 18.06], [7.17, 11.55, 19.64], [3.69, 4.05, 19.91], [3.44, 11.56, 19.9], [7.39, 4.02, 20.32], [7.58, 9.46, 21.82], [1.57, 5.75, 19.91], [5.46, 9.27, 20.03], [3.29, 5.92, 22.05], [5.49, 6.24, 20.4], [1.14, 1.65, 20.09], [3.04, 9.24, 21.07], [7.2, 1.81, 22.1], [3.43, 1.86, 21.42], [7.57, 6.1, 22.11], [3.44, 1.84, 32.84], [1.48, 3.82, 30.83], [3.44, 1.84, 28.83], [1.48, 3.78, 26.88], [3.51, 1.77, 24.86], [1.41, 3.84, 22.78], [3.44, 9.76, 32.84], [1.48, 11.74, 30.83], [3.44, 9.76, 28.83], [1.45, 11.78, 26.87], [3.55, 9.93, 25.08], [1.38, 11.65, 22.63], [3.44, 5.8, 32.84], [1.48, 7.78, 30.83], [3.44, 5.8, 28.83], [1.47, 7.79, 26.96], [3.57, 5.67, 24.89], [1.53, 7.8, 23.45], [7.35, 1.84, 32.84], [5.39, 3.82, 30.83], [7.35, 1.84, 28.83], [5.4, 3.78, 26.97], [7.22, 1.78, 24.77], [5.45, 4.02, 22.58], [7.35, 9.76, 32.84], [5.39, 11.74, 30.83], [7.35, 9.76, 28.83], [5.42, 11.77, 26.99], [7.25, 9.85, 24.9], [5.42, 11.49, 22.46], [7.35, 5.8, 32.84], [5.39, 7.78, 30.83], [7.35, 5.8, 28.83], [5.4, 7.78, 26.93], [7.24, 5.74, 24.94], [5.41, 7.82, 22.88]], "largest_force_eV_per_A": 0.065}, "notes_on_the_results": {"warnings": ["The joined cell has rearranged, moving an atom of Pd in Pd₂₀Te₇ by 1.8 Å, and another search could end elsewhere.", "Alone, the slab of Pd₂₀Te₇ has rearranged, moving an atom of Pd by 3.4 Å. Its bare levels are that slab's, and the work is measured against it.", "In the joined cell, through much of the slab of Pd₂₀Te₇, some distances between neighbours have changed by about 0.7 Å beyond any strain, so it may no longer have the structure that is named."]}, "run_times": ["structure search with the learned potential PET-MAD and D3 (117 atoms): 354 s on 16 vCPUs (AMD EPYC).", "r²SCAN+rVV10 relaxation of a slab in our DFT code, 6 runs (81 to 117 atoms): 168 to 1,017 s each on 16 vCPUs (AMD EPYC, Intel Xeon).", "r²SCAN+rVV10 single point of a slab in our DFT code, 6 runs (81 to 117 atoms): 150 to 695 s each on 16 vCPUs (AMD EPYC, Intel Xeon).", "r²SCAN+rVV10 relaxation of a slab in our DFT code (36 atoms): 155 s on 16 vCPUs (Intel Xeon).", "r²SCAN+rVV10 single point of a slab in our DFT code (36 atoms): 139 s on 16 vCPUs (Intel Xeon)."]}